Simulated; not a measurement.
{"formula": "GdIrSi3", "space_group": "I4mm", "property": "magnetic ground state among collinear orders", "method": {"name": "r²SCAN", "program": "dft", "known_error": "On compounds whose moments are Gd's in our tests, it told rightly whether a magnet has a net moment or is an antiferromagnet in 74 of 88, and gave a net moment to 14 of the 68 antiferromagnets. Its competing phases and elements may have used one too. Put on one zero, their energies agreed within 0.13 meV per atom in nine of ten, but about one magnetic run in fifty ended in another state."}, "notes": ["The moments are spins alone, and a site's is that within a sphere whose radius is about 0.4 of its atom's shortest bond.", "The values with spin–orbit coupling rest on a further run, with no atom moved and the spins started along c. All the others leave it out.", "r²SCAN can choose the wrong magnetic order in a metal."], "caution": "Some of these results are doubtful; see the notes after them.", "values": {"magnetic_order": "antiferromagnetic", "kind_of_order_is_decided_in_this_method": true, "net_moment_μB_per_formula_unit": 0.0, "site_moments_μB": {"Gd": [7.04, -7.04]}, "with_spin_orbit": {"sizes_of_spin_moments_μB": {"Gd": 7.02}}, "without_it_on_the_same_k_points": {"sizes_of_spin_moments_μB": {"Gd": 7.05}}, "list_of_orders": [{"order": "the ground state's order (spins opposed in none of the Gd–Gd pairs at 4.19 Å and all at 5.73 Å)", "energy_meV_per_magnetic_atom": -7.0}, {"order": "spins opposed in half of the Gd–Gd pairs at 4.19 Å and half at 5.73 Å", "energy_meV_per_magnetic_atom": -3.2}, {"order": "spins opposed in all of the Gd–Gd pairs at 4.19 Å and half at 5.73 Å", "energy_meV_per_magnetic_atom": -2.2}, {"order": "parallel spins", "energy_meV_per_magnetic_atom": 0}]}, "structure": {"cell": {"a": 4.189, "c": 9.799}, "sites": [["Gd", "2a", 0, 0, 0], ["Ir", "2a", 0, 0, 0.344], ["Si", "2a", 0, 0, 0.5821], ["Si", "4b", 0, 0.5, 0.2328]], "relaxed_in": "r²SCAN", "starting_structure": "a calculated one from the Materials Project"}, "ground_state": {"method": "r²SCAN", "program": "dft", "energy_above_hull_meV_per_atom": 0}, "notes_on_the_results": {"notes": ["By their coarse meshes of k-points, the list's energies can be several meV off.", "Spins are parallel out to 4.19 Å, and opposed in all of the Gd–Gd pairs at 5.73 Å and in none at 5.92 Å. The spins form alternating (001) layers, 4.9 Å apart.", "This is the lowest state found from four collinear starts. The list's distances and energies, per Gd, are from rougher runs with fewer k-points, on the structure relaxed from parallel spins. With the full k-points, and relaxed only where that promised a gain, this state lies 7.1 meV per Gd below parallel spins. Relaxing this order promised next to no gain, so its structure is the one to which the parallel start relaxed."]}}